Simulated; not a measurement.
{"formula": "SrAu2Ge2", "space_group": "I4/mmm", "property": "Raman spectrum", "method": {"name": "harmonic modes at Γ, from force constants by perturbation theory in r²SCAN", "program": "The DFT code, with our own scripts for the modes and their symmetries", "known_error": "In our tests on 8 metals, half of 23 measured Raman lines were met within 2.1%, but three were 13 to 15% off."}, "notes": ["Only a few kinds of bond are examined in naming a mode's motion, so it may also stretch others.", "The lines' areas aren't calculated.", "The k-points can move a metal's low modes far: in our tests a denser mesh raised one by half in one metal, and made a large imaginary one real in another.", "The values leave out spin–orbit coupling."], "caution": "Some of these results are doubtful; see the notes after them.", "values": {"lines_allowed_by_symmetry": 4, "strongest_line_cm-1": null, "strongest_line_percent_of_area": null, "strongest_line_efficiency_1e-9_per_cm_per_sr": null, "total_efficiency_1e-9_per_cm_per_sr": null, "lines": [{"frequency_cm-1": 20, "symmetry": "Eg", "kinetic_energy_and_motion": "Au 79%, Ge 21%"}, {"frequency_cm-1": 52, "symmetry": "B1g", "kinetic_energy_and_motion": "Au 100%"}, {"frequency_cm-1": 169, "symmetry": "Eg", "kinetic_energy_and_motion": "Ge 79%, Au 21%; stretches Au–Ge"}, {"frequency_cm-1": 215, "symmetry": "A1g", "kinetic_energy_and_motion": "Ge 100%; stretches Ge–Ge and Au–Ge"}], "optical_modes_by_where_symmetry_allows_them": {"Raman": "A1g + B1g + 2Eg", "infrared": "2A2u + 2Eu"}}, "structure": {"cell": {"a": 4.549, "c": 10.365}, "sites": [["Sr", "2a", 0, 0, 0], ["Au", "4d", 0, 0.5, 0.25], ["Ge", "4e", 0, 0, 0.3789]], "relaxed_in": "r²SCAN", "starting_structure": "a measured one from the Crystallography Open Database"}, "ground_state": {"method": "r²SCAN", "program": "dft", "energy_above_hull_meV_per_atom": 0, "magnetic_order": "none"}, "notes_on_the_results": {"notes": ["In r²SCAN the crystal has no gap, so any laser would be in resonance.", "A separate calculation of its harmonic spectrum, by frozen waves, found no imaginary mode at its own wavevectors."]}, "run_times": {"this_property": ["r²SCAN DFPT Γ-point phonons with their ground state (5 atoms, 864 k-points): 2.1 min on 16 vCPUs (AMD EPYC)."]}}